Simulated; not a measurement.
{"formula": "Sc2AuS", "space_group": "Cmcm", "property": "orbital make-up of the electronic states", "method": {"name": "r²SCAN, with Löwdin's projections of the states", "program": "our DFT code", "known_error": "In our tests on 61 crystals, our DFT code and VASP agreed within 0.05 eV on a centre and 1 point on a share nine times in ten, but another choice of orbitals often changes a share by 10 to 60% of itself, and typically moves a centre by 0.1 eV, or by 0.3 for an early metal's d and 0.7 for a metal's p."}, "notes": ["Our DFT code projects the states on free atoms' orbitals, made orthogonal by Löwdin's method, and our own script averages over energy, so counts and shares are approximate.", "A shell's centre is the mean energy of the middle 80% of its filled states, over all its element's atoms, and its marks are the means around their 10% and 90% points. Its count includes its share of the bonds, so a formally empty shell has one too.", "Energies are from the Fermi level, and states are counted down to −12 eV, or −17 for Sc 3d and S 3p. A shell may have gaps between its marks, so its centre is a mean and needn't be a level. Weight in a distant band can pull a mark far out, and the centre too.", "Densities of states are of both spins, and are converged to about 5%, except beside narrow peaks and in dips. Those at the Fermi level are averaged over about 0.1 eV, so beside a steep edge they take in its tail.", "The rest of the states lies in shells that aren't named, such as most elements' outer s, or in no orbital, as between the atoms. Most metals' empty p shells aren't projected on, so their neighbours' counts and shares take in part of that weight.", "The d shell of Sc is wide enough to take in part of the neighbours' states, so its weight in the filled states and at the Fermi level can be too high.", "These states are calculated without spin–orbit coupling, which would split Au 5d."], "structure": {"cell": {"a": 3.681, "b": 21.236, "c": 3.926}, "sites": [["Sc", "4c", 0, 0.072, 0.25], ["Sc", "4c", 0, 0.3143, 0.25], ["Au", "4c", 0, 0.4518, 0.25], ["S", "4c", 0, 0.1928, 0.25]], "relaxed_in": "r²SCAN", "starting_structure": "a calculated one from the Alexandria database"}, "values": {"filled_shells": {"Sc 3d": {"electrons_per_atom": 1.9, "centre_eV": -2.79, "lower_mark_eV": -7.1, "upper_mark_eV": -0.3}, "Au 5d": {"electrons_per_atom": 9.5, "centre_eV": -5.41, "lower_mark_eV": -6.4, "upper_mark_eV": -4.3}, "S 3p": {"electrons_per_atom": 4.8, "centre_eV": -5.31, "lower_mark_eV": -6.6, "upper_mark_eV": -4.1}}, "states_at_the_fermi_level_per_eV_per_atom": 0.5, "mean_states_per_eV_per_atom_in_ranges_from_the_fermi_level": {"−1.5 to 0 eV": 0.46, "−0.3 to 0 eV": 0.48, "0 to 0.3 eV": 0.51, "0 to 1.5 eV": 0.87}, "shares_at_the_fermi_level_percent": {"Sc 3d": 77, "Au 5d": 3, "S 3p": 2, "the rest": 17}, "states_at_the_fermi_level_per_eV_per_atom_of_its_element": {"Sc 3d": 0.78, "Au 5d": 0.068, "S 3p": 0.042}}, "ground_state": {"method": "r²SCAN", "program": "our DFT code", "energy_above_hull_meV_per_atom": 24, "magnetic_order": "none"}, "notes_on_the_results": {"notes": ["Within 1.5 eV of the Fermi level the density of states, per eV and atom and averaged over about 0.1 eV, is highest (1.36) at the upper end of that range. Within 1.5 eV of the Fermi level it is lowest (0.13) at the lower end of that range."]}, "run_times": {"this_property": ["Our DFT code, r²SCAN single point with density of states (8 atoms, 900 k-points, 5,508-point k-mesh for the density of states): 41 s on 16 vCPUs (AMD EPYC)."]}}